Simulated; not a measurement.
{"material": "K₀.₅Ag₀.₅Ta₀.₅Nb₀.₅O₃/BaGeO₃ on KTaO₃(001)", "family": "junctions of perovskite oxides", "design": {"substrate": "KTaO3", "face": "001", "first": "K0.5Ag0.5Ta0.5Nb0.5O3", "second": "BaGeO3"}, "method": "PAW at 520 eV. Each layer is relaxed in r²SCAN as a strained bulk crystal. Its band edges are those of a dielectric-dependent hybrid, which is PBE0 with its share of exact exchange set once to the inverse of the layer's electronic permittivity in r²SCAN. r²SCAN adds the shifts from a finer k-mesh and from spin–orbit coupling. The potentials at the atoms of an r²SCAN superlattice line up the two layers, whose middles are held while the interfaces relax, and the barriers are the mean of its two interfaces'.", "check_against_measurements": {"summary": "The barrier for holes was compared with five measured junctions (Schafranek et al., 2011; Treske et al., 2015; Baniecki et al., 2017; Kim et al., 2019; Hoffmann et al., 2026), which are too few for a verdict. Two of the five are photoemission values that their authors think 0.3 and 0.4 eV too small, and two more junctions were left out since laboratories disagree. Its mean error was 0.58 eV in a value, more than the measured values' mean size of 0.34 eV, and 0.43 eV in a change between two junctions, which beats predicting no change (0.73 eV) only through one of the five. Two barriers calculated as 1.1 eV were measured as 0.16 and 0.30 eV, and one calculated as −0.54 eV as 0.15 eV. HSE06, which hadn't been chosen beforehand, did better on the same five, with 0.37 eV in a value and 0.16 eV in a change. The barrier for electrons did worse than predicting no change, with a mean error of 1.2 eV on six junctions, whose values were derived from valence offsets and gaps, or from tunnelling fits that their authors call underestimates (Kim et al., 2017 and 2019; Cho et al., 2021). Alloys and the gaps are unchecked.", "properties": {"barrier for holes": {"bar": "missed, with too few cases, an error in a change of 0.43 eV, against a bar of 0.35 and 0.73 for predicting no change, and an error in a value of 0.58 eV, against a bar of 0.17", "least_change_taken_as_resolved": "0.75 eV"}}, "failed": {"barrier for electrons": "an error in a change of 0.83 eV, against a bar of 0.13 and 0.27 for predicting no change"}}, "no_result": "A layer has next to no gap in r²SCAN, so it has no permittivity to set the hybrid by.", "run_times": ["r²SCAN relaxation of a strained layer in the DFT code, 4 runs (20 atoms): 46 to 111 s each on 16 vCPUs (AMD EPYC, Intel Xeon).", "r²SCAN bands and permittivity of a strained layer in the DFT code (20 atoms): 154 s on 16 vCPUs (AMD EPYC).", "r²SCAN bands and permittivity of a strained layer in the DFT code, with no result: 14 s on 16 vCPUs (Intel Xeon).", "r²SCAN relaxation of the superlattice (120 atoms): 246 s on 16 vCPUs (AMD EPYC)."]}